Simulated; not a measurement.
{"formula": "Zn3Ga4Al", "space_group": "R-3m", "property": "Bader charges", "method": {"name": "r²SCAN, with Bader's analysis of the density", "program": "our DFT code", "known_error": "In our tests on over 100 crystals, our DFT code's and VASP's mean charges of an element differed by 0.01 e in the median, and by about 0.3 e at most, in perchlorates, where our DFT code's match a calculation with all the electrons."}, "notes": ["Sites are numbered by element in the order of the structure's list, and are given only where an element's atoms differ by 0.05 e or more.", "A Bader charge is not an oxidation state: in a salt it's usually smaller, and in an alloy it also counts how the atoms share the space.", "Our own script averages the atoms' charges, and gives any maximum of the density on a bond between two like atoms of a non-metal or metalloid to those atoms.", "Electrons between the atoms, as in an electride, count as an atom's unless the density has a maximum there."], "values": {"mean_charges_e": {"Zn": 0.03, "Ga": -0.24, "Al": 0.85}, "charges_of_unlike_sites_e": {"Ga1": -0.44, "Ga2": -0.03}, "mean_basin_volumes_Å3": {"Zn": 16.0, "Ga": 19.3, "Al": 14.0}}, "structure": {"cell": {"a": 4.155, "c": 27.934}, "sites": [["Zn", "3a", 0, 0, 0], ["Zn", "6c", 0, 0, 0.2499], ["Ga", "6c", 0, 0, 0.1215], ["Ga", "6c", 0, 0, 0.3746], ["Al", "3b", 0, 0, 0.5]], "relaxed_in": "r²SCAN", "starting_structure": "a calculated one from the Alexandria database"}, "ground_state": {"method": "r²SCAN", "program": "our DFT code", "energy_above_hull_meV_per_atom": 180, "magnetic_order": "none"}, "run_times": {"this_property": ["Our DFT code, r²SCAN single point with Bader charges (8 atoms, 722 k-points): 15 s on 4 vCPUs (AMD EPYC)."]}}